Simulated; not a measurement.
{"formula": "InGa4Sn2", "space_group": "C2/c", "property": "Bader charges", "method": {"name": "r²SCAN, with Bader's analysis of the density", "program": "our DFT code", "known_error": "In our tests on over 100 crystals, our DFT code's and VASP's mean charges of an element differed by 0.01 e in the median, and by about 0.3 e at most, in perchlorates, where our DFT code's match a calculation with all the electrons."}, "notes": ["A Bader charge is not an oxidation state: in a salt it's usually smaller, and in an alloy it also counts how the atoms share the space.", "Our own script averages the atoms' charges, and gives any maximum of the density on a bond between two like atoms of a non-metal or metalloid to those atoms.", "Electrons between the atoms, as in an electride, count as an atom's unless the density has a maximum there.", "The values leave out spin–orbit coupling.", "The remaining notes are on the crystal's structure and ground state.", "r²SCAN puts grey tin, the reference for Sn, about 0.1 eV per atom too far below white tin, the metal (against the real difference in Mehl et al., arXiv:2010.07168). So a metal's formation energy can be about 0.1 eV too high for each Sn atom, as our fit to measured intermetallics also finds, with a wide scatter. That changes its energy above the hull only where elemental Sn is a competing phase."], "caution": "The crystal's structure or ground state is in some doubt; see the notes after the results.", "structure": {"cell": {"a": 16.914, "b": 6.661, "c": 6.238, "beta": 109.16}, "sites": [["In", "4e", 0, 0.2167, 0.25], ["Ga", "8f", 0.0687, 0.2425, 0.7158], ["Ga", "8f", 0.1747, 0.0367, 0.3056], ["Sn", "8f", 0.179, 0.4471, 0.2985]], "relaxed_in": "r²SCAN", "starting_structure": "a calculated one from the Alexandria database"}, "values": {"mean_charges_e": {"In": 0.28, "Ga": -0.04, "Sn": -0.07}, "mean_basin_volumes_Å3": {"In": 25.5, "Ga": 21.3, "Sn": 27.6}}, "ground_state": {"method": "r²SCAN", "program": "our DFT code", "energy_above_hull_meV_per_atom": 90, "magnetic_order": "none"}, "notes_on_the_results": {"notes": ["The remaining notes are on the crystal's structure and ground state.", "The crystal's relaxation moved far from the starting structure."]}, "run_times": {"this_property": ["Our DFT code, r²SCAN single point with Bader charges (14 atoms, 288 k-points): 24 s on 16 vCPUs (Intel Xeon)."]}}